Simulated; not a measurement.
{"formula": "Sc3Pd5", "space_group": "Cmmm", "property": "Bader charges", "method": {"name": "r²SCAN, with Bader's analysis of the density", "program": "our DFT code", "known_error": "In our tests on over 100 crystals, our DFT code's and VASP's mean charges of an element differed by 0.01 e in the median, and by about 0.3 e at most, in perchlorates, where our DFT code's match a calculation with all the electrons."}, "notes": ["Sites are numbered by element in the order of the structure's list, and are given only where an element's atoms differ by 0.05 e or more.", "A Bader charge is not an oxidation state: in a salt it's usually smaller, and in an alloy it also counts how the atoms share the space.", "Our own script averages the atoms' charges, and gives any maximum of the density on a bond between two like atoms of a non-metal or metalloid to those atoms.", "Electrons between the atoms, as in an electride, count as an atom's unless the density has a maximum there."], "caution": "The crystal's structure or ground state is in some doubt; see the notes after the results.", "values": {"mean_charges_e": {"Sc": 1.63, "Pd": -0.98}, "charges_of_unlike_sites_e": {"Pd1": -0.65, "Pd2": -0.99, "Pd3": -1.12}, "mean_basin_volumes_Å3": {"Sc": 10.3, "Pd": 20.6}}, "structure": {"cell": {"a": 7.218, "b": 8.481, "c": 4.382}, "sites": [["Sc", "2a", 0, 0, 0], ["Sc", "4j", 0, 0.2922, 0.5], ["Pd", "2b", 0.5, 0, 0], ["Pd", "4e", 0.25, 0.25, 0], ["Pd", "4h", 0.2115, 0, 0.5]], "relaxed_in": "r²SCAN", "starting_structure": "a calculated one from the Open Quantum Materials Database"}, "ground_state": {"method": "r²SCAN", "program": "our DFT code", "energy_above_hull_meV_per_atom": 22, "magnetic_order": "none"}, "notes_on_the_results": {"notes": ["The remaining notes are on the crystal's structure and ground state.", "The crystal lies 22 meV per atom above another structure of this formula, one from OQMD in space group Cmcm."]}, "run_times": {"this_property": ["Our DFT code, r²SCAN single point with Bader charges (8 atoms, 686 k-points): 16 s on 4 vCPUs (AMD EPYC)."]}}